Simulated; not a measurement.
{"formula": "CuGa2AsSe2", "space_group": "I-4m2", "property": "point defect", "of": {"defect": "Se vacancy"}, "method": {"name": "DD-RSH-CAM supercell at one k-point, with the atoms held where r²SCAN left them after a search in PBEsol, and corrected for its size", "program": "VASP 6.6.1, with our DFT code for the band gap and the permittivities, our DFT code for the step to the valence-band top, and pydefect 0.10.1 for the correction", "known_error": "Seven anion vacancies' levels were 0.2 eV from measured ones on average. Any check of this hybrid's levels against measurement, here or in the notes, used r²SCAN's step from the supercell's highest filled level to the valence-band top. None was repeated with the hybrid's own step, which is used here. That step is calculated in our DFT code, and is taken to be the same in VASP."}, "notes": ["Those differ slightly, which adds to the error of any difference between the runs, and can by itself fail a check.", "Charges from +2 to −4 were calculated, in a supercell of 54 atoms whose images lie 11.9 Å apart. There, at one mean-value k-point, away from Γ, VASP relaxed 19 defect structures with PBEsol, and then, with r²SCAN, the best at each charge that the defect held. A relaxation stops, often at its first step in the second functional, once it is predicted to gain under 4 meV more in the first or 8 meV in the second, and that gain is counted. One that runs out of steps may have up to 50 meV left. The size correction (after Kumagai and Oba) uses a static permittivity of 11.2 to 12.2 by axis, from our DFT code's perturbation theory with r²SCAN. That functional gives this crystal a direct gap of only 0.19 eV, so the permittivity is a rough one, from a coarse k-mesh that avoids the points of high symmetry.", "Only the nearest neighbours are listed, so longer bonds may be left out.", "The remaining notes are on the crystal's structure and ground state.", "r²SCAN puts Cu's and Ag's filled d levels too high, so such a compound's gap is typically 0.6 to 1.1 eV too narrow, and can close."], "caution": "Some of these results are doubtful; see the notes after them.", "structure": {"cell": {"a": 3.963, "c": 16.921}, "sites": [["Cu", "2a", 0, 0, 0], ["Ga", "4e", 0, 0, 0.3337], ["As", "2c", 0, 0.5, 0.25], ["Se", "4f", 0, 0.5, 0.5803]], "relaxed_in": "r²SCAN", "starting_structure": "a calculated one, made by putting other elements into a structure from the Materials Project or the Crystallography Open Database and relaxing it with the learned potential PET-OMat"}, "values": {"host_band_gap_eV": 1.19, "stable_charges": [0, -2], "further_charges_may_be_stable": true, "transition_levels": [{"charges": "0/-2", "above_valence_band_eV": 1.05, "below_conduction_band_eV": 0.14}]}, "ground_state": {"method": "r²SCAN", "program": "our DFT code", "energy_above_hull_meV_per_atom": 12, "magnetic_order": "none"}, "notes_on_the_results": {"notes": ["VASP then ran DD-RSH-CAM on three of the defect's structures and on the perfect cell, with the atoms held. Those are the states that were stable in r²SCAN or might become so, and the hybrid hasn't tested any other charge. The valence-band top is the perfect cell's highest level, moved by DD-RSH-CAM's own step from its k-point to the true top, and the gap of 1.2 eV is DD-RSH-CAM's by our DFT code. The step from the perfect cell's highest filled level to the valence-band top is 0.19 eV, by two DD-RSH-CAM runs in our DFT code on r²SCAN's structures: the perfect supercell at its one k-point, and the crystal's own cell on a k-mesh. Having only one k-point shifts that level, usually downwards through the exact exchange, and counting the step from it cancels that error. DD-RSH-CAM's share of exact exchange falls from 100% at short range to 9% at long range, which is the inverse of the crystal's electronic permittivity, and is half way between at 0.4 Å. In our tests DD-RSH-CAM gives Cu₂O its measured gap, but makes those of CuCl, CuBr and CuI 0.5 to 0.8 eV too wide.", "As the Fermi level rises through the gap, the defect's charge goes from 0 to −2. (0/−2) lies 1.05 eV above the valence-band top and 0.14 eV below the conduction-band bottom. It takes more than one electron at once, but there the charge −1 lies 0.02 eV higher, so near that a negative U isn't shown. No positive state was found to be stable in the gap.", "Counting from the valence-band top, the study from r²SCAN's energies, in HSE06's gap of 0.9 eV, has (0/−1) at 0.60 eV; (−1/−2) at 0.85 eV. That puts (0/−1) 0.28 eV and (−1/−2) 0.04 eV below HSE06's conduction-band bottom. Not all of that study's levels are settled.", "At a charge of 0, its 2 nearest Cu (at first 2.40 Å away) move about 0.55 Å outwards, and its 2 nearest Ga (at first 2.46 Å away) move about 0.45 Å inwards. At a charge of −2, one Cu atom nearby moves 1.2 Å towards the site, and then has 1 Cu at 2.46 Å, 2 Ga at 2.49 to 2.63 Å and 2 Se at 2.62 to 2.74 Å, while one other Cu atom moves 1.1 Å towards the site.", "At a charge of −1, DD-RSH-CAM leaves a force of 0.8 eV/Å, net of any in the perfect cell, on an atom of a localised state that misses being stable by 0.02 eV, so that state might gain up to some tenths of an eV by relaxing.", "That near the conduction-band bottom, and at so high a charge, (0/−2) may not lie in the gap at all, given the error of the correction for the cell's size."]}, "run_times": {"this_property": ["Our DFT code, r²SCAN DFPT permittivity and Born charges with their ground state (6 atoms, 400 k-points, 3,200-point k-mesh for the density and further k-points of its own for the field's response): 57 s on 16 vCPUs (AMD EPYC).", "Our DFT code, RPA@r²SCAN dielectric matrix at one q-point with its ground state (6 atoms, 9 k-points, 1,193 empty bands, 150 eV screening cutoff): 34 s on 16 vCPUs (AMD EPYC).", "Our DFT code, DD-RSH-CAM single point (6 atoms, 147 k-points): 61 s on 16 vCPUs (AMD EPYC).", "Our DFT code, DD-RSH-CAM's screened stand-in single point with band energies (6 atoms, 147 k-points, bands at 1 k-point): 39 s on 16 vCPUs (AMD EPYC).", "Our DFT code, r²SCAN single point (6 atoms, 64 k-points): 6 s on 4 vCPUs (AMD EPYC).", "Our DFT code, HSE06 single point with band energies, 2 runs (6 atoms, 147 k-points): 45 s (bands at 1 k-point) and 72 s (bands at 3 k-points) on 16 vCPUs (AMD EPYC).", "Our DFT code, HSE06 single point (6 atoms, 147 k-points): 40 s on 16 vCPUs (AMD EPYC).", "Our DFT code, r²SCAN single point with band energies (6 atoms, 144 k-points, bands at 4 k-points): 8 s on 4 vCPUs (AMD EPYC).", "Our DFT code, r²SCAN DFPT permittivity and Born charges with their ground state (6 atoms, 64 k-points): 4.4 min on 4 vCPUs (AMD EPYC).", "Our DFT code, r²SCAN DFPT Γ-point phonons with their ground state (6 atoms, 64 k-points): 14 min on 4 vCPUs (AMD EPYC).", "pydefect, finite-size charge corrections, 22 runs: 2 to 3 s each on 4 vCPUs, summing to 48 s.", "Our DFT code, DD-RSH-CAM single point of the perfect supercell for the step to the valence-band top (54 atoms, 1 k-point): 18 s on 16 vCPUs (Intel Xeon).", "Our DFT code, DD-RSH-CAM single point with band edges for the step to the valence-band top (6 atoms, 147 k-points): 11 s on 16 vCPUs (Intel Xeon).", "Its runs, timed or not, include those on the perfect crystal, and the semilocal search for the defect's structures."]}}